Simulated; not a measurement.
{"formula": "BaSr2Ga2Ge2", "space_group": "Immm", "property": "phonon-limited electrical resistivity", "method": {"name": "Harmonic phonons and their coupling to the electrons by linear response in r²SCAN, without spin–orbit coupling, and then the Boltzmann equation, whose result our own script scales to the converged plasma energy", "program": "dft", "known_error": "In our tests it gave 0.35 to 1.6 times the measured resistivities of 37 compounds, and typically 0.85 times."}, "notes": ["The mesh of phonons stands for a supercell 13 Å wide. The electrons' smearing of 0.4 eV, with which the phonons were calculated, can hide a weak charge-density wave. For the sums over the Fermi surface, the phonons and their coupling were interpolated onto a much denser mesh.", "The resistivity that is given without an axis is the inverse of the conductivity's mean over directions, the mean free path is a mean too, and the plasma energy a root mean square.", "In our tests on 20 superconductors, λ in r²SCAN was typically 1.5 times the value inferred from experiment."], "caution": "Some of these results are doubtful; see the notes after them.", "structure": {"cell": {"a": 4.263, "b": 4.955, "c": 19.05}, "sites": [["Ba", "2a", 0, 0, 0], ["Sr", "4j", 0.5, 0, 0.1833], ["Ga", "4i", 0, 0, 0.4344], ["Ge", "4j", 0.5, 0, 0.3589]], "relaxed_in": "r²SCAN", "starting_structure": "a calculated one, made by putting other elements into a structure from the Materials Project or the Crystallography Open Database and relaxing it with the learned potential PET-OMat"}, "values": {"resistivity_300K_microohm_cm": 92, "resistivity_by_axis_300K_microohm_cm": {"a": 50, "b": 88, "c": 700}, "resistivity_rise_300K_percent_per_K": 0.35, "resistivity_77K_microohm_cm": 19, "resistivity_of_8nm_wire_along_best_of_three_axes_300K_microohm_cm": 66, "current_weighted_mean_free_path_300K_nm": 5.1, "drude_lifetime_300K_fs": 9.7, "electronic_thermal_conductivity_by_wiedemann_franz_300K_W_per_m_K": 8.0, "plasma_energy_eV": 2.3, "plasma_energy_by_axis_eV": {"a": 3.1, "b": 2.5, "c": 0.89}, "root_mean_square_fermi_speed_1e6_m_per_s": 0.48, "states_of_both_spins_at_fermi_level_per_eV_per_atom": 0.27, "electron_phonon_coupling_lambda": 0.42, "transport_electron_phonon_coupling": 0.44, "phonon_energy_below_which_half_of_the_transport_coupling_lies_meV": 9.5, "phonon_energy_below_which_half_of_the_resistivity_at_77K_lies_meV": 9.1}, "ground_state": {"method": "r²SCAN", "program": "dft", "energy_above_hull_meV_per_atom": 3, "magnetic_order": "none"}, "notes_on_the_results": {"notes": ["In μΩ cm, the resistivity is 1207 times the transport coupling, λ_tr, over the square of the plasma energy in eV, times 0.98 for how fully 300 K excites the phonons, and times 0.98 for the rest: the current favours the states that scatter least, and the bands change within kT of the Fermi level. The rise with temperature and the value at 77 K are by Ziman's formula, which at 77 K lay 10 to 80% above the full Boltzmann equation in our tests.", "The wire is a square one along a, the best of three directions at right angles, whose walls scatter every electron diffusely. Wires in other directions may differ: in our two tests on cubic metals, they gave up to 7% more in NiAl, and about twice as much in ReO₃.", "The mean free path isn't scaled to the converged plasma energy, and its convergence with the mesh for the Fermi surface wasn't checked. With an eighth of the points on the mesh for the Fermi surface, the resistivity comes out within 1%, and the wire's differs by under 1%. The full mesh's density of states is within 3% of the converged one. The phonons' own mesh wasn't refined. The phonons were calculated directly at none of the wavevectors that would double the primitive cell, so an instability there could be missed."]}, "run_times": {"this_property": ["r²SCAN single point, 2 runs (7 atoms): 7 s (48 k-points) and 27 s (480 k-points) on 4 vCPUs (Intel Xeon).", "r²SCAN relaxation (7 atoms, 240 k-points, 3 steps): 14 s on 16 vCPUs (Intel Xeon).", "r²SCAN DFPT electron–phonon coupling with its ground state, Boltzmann resistivity and Eliashberg equations (7 atoms, 243 k-points, 9-point q-mesh, 4,608-point fine k- and q-mesh): 27 min on 60 vCPUs (Intel Xeon).", "Together these used 27 vCPU-hours."]}}